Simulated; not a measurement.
{"formula": "Sb3AsTe3", "space_group": "R-3m", "property": "plasma frequency and Fermi velocity", "method": {"name": "r²SCAN+rVV10", "program": "The DFT code and BoltzTraP2 26.3.1", "known_error": "In our tests on 28 metals, its plasma frequencies missed the measured ones by 13% in the median and were mostly too high, most of all in the magnets Fe and FeSn, at 1.7 and 2.6 times the measured."}, "notes": ["BoltzTraP2 interpolated the bands from 9292 irreducible k-points. The sums over the Fermi surface are at 300 K, without spin–orbit coupling. The plasma frequency is Drude's, unscreened. All electrons are taken to have one mean free path λ, which isn't calculated. Correlations that make electrons heavier are left out."], "caution": "Some of these results are doubtful; see the notes after them.", "values": {"plasma_frequency_eV": 0.69, "rms_fermi_velocity_1e5_m_per_s": 3.55, "resistivity_times_mean_free_path_1e-16_ohm_m2": 393, "lowest_plasma_frequency_eV": 0.43, "highest_plasma_frequency_eV": 0.79, "resistivity_times_mean_free_path_along_best_axis_1e-16_ohm_m2": 307, "resistivity_times_mean_free_path_along_worst_axis_1e-16_ohm_m2": 895}, "structure": {"cell": {"a": 4.214, "c": 83.481}, "sites": [["Sb", "6c", 0, 0, 0.0281], ["Sb", "6c", 0, 0, 0.2536], ["Sb", "6c", 0, 0, 0.4612], ["As", "6c", 0, 0, 0.3211], ["Te", "6c", 0, 0, 0.1038], ["Te", "6c", 0, 0, 0.1848], ["Te", "6c", 0, 0, 0.3923]], "relaxed_in": "r²SCAN+rVV10", "starting_structure": "a calculated one, made by putting other elements into a structure from the Materials Project or the Crystallography Open Database and relaxing it with the learned potential PET-OMat"}, "ground_state": {"method": "r²SCAN+rVV10", "program": "dft", "energy_above_hull_meV_per_atom": 22, "magnetic_order": "none"}, "notes_on_the_results": {"notes": ["The plasma frequency is 0.79 eV in the ab plane and 0.43 along c, with a root mean square of 0.69. On their own k-mesh, these sums have 0.045 states per eV and atom at the Fermi level.", "The resistivity times λ is 307 × 10⁻¹⁶ Ω m² in the ab plane and 895 along c, with a harmonic mean of 393.", "In this method it has few carriers, whose number rests on a slight overlap of the bands, so these figures are only rough.", "The remaining notes are on the crystal's structure and ground state.", "The ground state's bands, in r²SCAN+rVV10, touch or overlap only slightly, and that functional can close a real gap."]}, "run_times": {"this_property": ["r²SCAN+rVV10 single point with band energies, 21 runs (14 atoms, 121 k-points): from 11 s (bands at 30 k-points) to 3.0 min (bands at 1,328 k-points) on 16 vCPUs (AMD EPYC), summing to 32 min.", "BoltzTraP2, band interpolation and Boltzmann transport, 6 runs (14 atoms, 7 bands): from 2 s (169 irreducible k-points) to 53 s (2,893 irreducible k-points) on 4 vCPUs (AMD EPYC), summing to 71 s.", "BoltzTraP2, band interpolation and Boltzmann transport (14 atoms, 7 bands, 9,292 irreducible k-points): 6.2 min on 32 vCPUs (Intel Xeon).", "Together these used 12 vCPU-hours."]}}